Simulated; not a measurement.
{"formula": "Bi2O2Se", "space_group": "I4/mmm", "property": "the electronic and static permittivities, Born charges and optical vibrations at Γ", "method": {"name": "a repeat of the dielectric response, starting from the crystal as relaxed in r²SCAN", "program": "VASP 6.6.1", "run_in": "r²SCAN", "the_first_calculation_was_run_in": "r²SCAN", "as_run": ["VASP calculated the response to a field from finite fields, and the vibrations at Γ from displacements in r²SCAN, for the crystal as our DFT code relaxed it."], "by_quantity": ["birefringence: r²SCAN, of the electrons alone, at long wavelengths; in size", "refractive index: r²SCAN, of the electrons alone, at long wavelengths"], "the_first_calculation_in_general": "Perturbation theory gives the electronic permittivity and, except in most magnets, the Born charges. Where it can't take the ground state's functional, another stands in. Harmonic vibrations give the ions' part. Against measurements, r²SCAN's electronic permittivity was typically 5% off (HSE06's 2%), at worst 31% high or 66% low, and the top frequency 3%. Across 120 crystals, r²SCAN's static permittivity was typically 4% off below 20, and 21% above. Our DFT code gives the electrons' response and force constants. A repeat uses VASP. Our own scripts take slopes where runs give only forces or Berry phases, impose symmetry and sum rules, find the modes, and apply Gonze and Lee's formulas.", "caveats": ["VASP's response to a field is on a fixed k-mesh, and unlike our DFT code's has no test of its own error."]}, "notes": ["VASP calculated the response to a field from finite fields, and the vibrations at Γ from displacements in r²SCAN, for the crystal as our DFT code relaxed it.", "VASP's response to a field is on a fixed k-mesh, and unlike our DFT code's has no test of its own error. We set its finite fields up to 2.5 times as strong as those from which VASP warns of tunnelling."], "values": {"electronic_permittivity": 10.92, "static_permittivity": 680.3, "refractive_index": 3.304, "birefringence": 0.403, "lowest_optical_vibration_at_Γ_in_cm⁻¹": 22, "highest_vibration_at_Γ_without_the_longitudinal_shift_in_cm⁻¹": 436, "highest_vibration_at_Γ_with_the_longitudinal_shift_in_cm⁻¹": 513}, "structure": {"cell": {"a": 3.893, "c": 12.287}, "sites": [["Bi", "4e", 0, 0, 0.3524], ["O", "4d", 0, 0.5, 0.25], ["Se", "2a", 0, 0, 0]], "relaxed_in": "r²SCAN", "starting_structure": "a calculated one from the Materials Project"}, "notes_on_the_results": {"notes": ["Electronic permittivity ε∞, with the ions held: 11.79 in the plane of a and b and 9.18 along c, with a mean of 10.92. Well below the gap and above the vibrations, the mean gives a refractive index of 3.304, and the birefringence is 0.403, with the lower index for a field along c.", "Born charges in e, as means over directions: Bi +5.90, O −3.95, Se −3.91 (principal values −4.28, −4.28 and −3.16).", "Static permittivity, with the ions free and the cell held: 943 in the plane of a and b and 154 along c, with a mean of 680. VASP's static permittivity is only rough, since a small error in the forces would change it by more than a fifth, but it's compared all the same. Of the 669 that the ions add to the mean, 612 comes from the vibration at 22 cm⁻¹ (kinetic energy 79% Se and 18% Bi). The polar vibrations' mean frequency, weighted by what each adds and taken over inverse squares, is 23 cm⁻¹.", "Optical vibrations at Γ, without the longitudinal shift, in cm⁻¹: 22* (×2), 46*, 65 (×2), 166, 262* (×2), 365, 389*, 436 (×2). Those marked * are infrared-active. The lowest one's kinetic energy is 79% Se and 18% Bi, and the highest one's 100% O. With the field that a long polar wave brings, the highest frequency in any direction is 513 cm⁻¹, and that vibration's kinetic energy is 93% O."]}, "run_times": {"this_calculation": ["VASP, r²SCAN finite-field permittivity and Born charges with their ground state (5 atoms, 8×8×8 k-mesh): 31 min on 32 vCPUs (AMD EPYC).", "VASP, r²SCAN forces in one displaced cell for Γ phonons, 7 runs (5 atoms, 800 k-points): 75 s to 2.2 min each on 16 vCPUs, summing to 11 min.", "Together these used 19 vCPU-hours."]}}